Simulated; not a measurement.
{"formula": "Dy4Rh7Ge6", "space_group": "Im-3m", "property": "Raman spectrum", "method": {"name": "harmonic modes at Γ, from force constants by perturbation theory in r²SCAN", "program": "Our DFT code, with our own scripts for the modes and their symmetries", "known_error": "In our tests on 8 metals, half of 23 measured Raman lines were met within 2.1%, but three were 13 to 15% off."}, "notes": ["Only a few kinds of bond are examined in naming a mode's motion, so it may also stretch others.", "The lines' areas aren't calculated.", "The k-points can move a metal's low modes far: in our tests a denser mesh raised one by half in one metal, and made a large imaginary one real in another.", "Our tests of these vibrations against measurement had no crystal with a partly filled 4f shell in the core.", "The remaining notes are on the crystal's structure and ground state.", "Dy is calculated as trivalent, with its 4f electrons held in the core, so their moment and levels are left out. Its PAW file is pslibrary's, regenerated with an added f projector that was set by agreement with VASP."], "caution": "Some of these results are doubtful; see the notes after them.", "values": {"lines_allowed_by_symmetry": 5, "strongest_line_cm-1": null, "strongest_line_percent_of_area": null, "strongest_line_efficiency_1e-9_per_cm_per_sr": null, "total_efficiency_1e-9_per_cm_per_sr": null, "lines": [{"frequency_cm-1": 143, "symmetry": "Eg", "kinetic_energy_and_motion": "Ge 64%, Rh 36%"}, {"frequency_cm-1": 161, "symmetry": "T2g", "kinetic_energy_and_motion": "Rh 66%, Ge 34%"}, {"frequency_cm-1": 209, "symmetry": "A1g", "kinetic_energy_and_motion": "Ge 100%; stretches Rh–Ge"}, {"frequency_cm-1": 210, "symmetry": "T2g", "kinetic_energy_and_motion": "Ge 66%, Rh 34%; stretches Rh–Ge"}, {"frequency_cm-1": 247, "symmetry": "Eg", "kinetic_energy_and_motion": "Rh 64%, Ge 36%; stretches Rh–Ge"}], "optical_modes_by_where_symmetry_allows_them": {"Raman": "A1g + 2Eg + 2T2g", "infrared": "6T1u", "neither Raman nor infrared": "A2g + A2u + Eu + 2T1g + 3T2u"}}, "structure": {"cell": {"a": 8.34}, "sites": [["Dy", "8c", 0.25, 0.25, 0.25], ["Rh", "2a", 0, 0, 0], ["Rh", "12d", 0.25, 0, 0.5], ["Ge", "12e", 0.3226, 0, 0]], "relaxed_in": "r²SCAN", "starting_structure": "a calculated one from the Materials Project"}, "ground_state": {"method": "r²SCAN", "program": "our DFT code", "energy_above_hull_meV_per_atom": 0, "magnetic_order_without_4f_moments": "none"}, "notes_on_the_results": {"notes": ["In r²SCAN the crystal has no gap, so any laser would be in resonance.", "A separate calculation of its harmonic spectrum, by frozen waves, found no imaginary mode at its own wavevectors."]}, "run_times": {"this_property": ["Our DFT code, r²SCAN DFPT Γ-point phonons with their ground state (17 atoms, 7×7×7 k-mesh): 16 min on 16 vCPUs (AMD EPYC)."]}}